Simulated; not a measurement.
{"formula": "HoPdIn", "space_group": "P-62m", "property": "relaxed structure and formation energy", "method": {"name": "r²SCAN", "program": "our DFT code", "known_error": "On compounds of trivalent lanthanides with 4f in the core in our tests, it missed measured volumes by 1.5% and five formation enthalpies by 0.1 eV per atom on average. Its competing phases and elements may have used one too. Put on one zero, their energies agreed within 0.13 meV per atom in nine of ten, but about one magnetic run in fifty ended in another state."}, "notes": ["A learned potential took the relaxation's first steps, and DFT finished it. No distortion of lower symmetry was looked for, except any that an order of spins or orbitals brings, so the crystal may be unstable against one.", "The hull is built from a list of measured and predicted phases of these elements, in the same method. Most of those were relaxed by a learned potential and then loosely by DFT, which in a few left the potential's cell as it was.", "The states at the Fermi level are averaged over about 0.1 eV.", "A label such as Pd1 counts that element's sites, in the structure's order.", "Ho is calculated as trivalent, with its 4f electrons held in the core, so their moment and levels are left out. Its PAW file is pslibrary's, regenerated with an added f projector that was set by agreement with VASP.", "Holding 4f in the core leaves false steps in formation energy from one lanthanide to the next. The energy above the hull mostly cancels these steps. A frozen 4f shell overstates the lanthanides' contraction. In our r²SCAN tests against measured cells, insulators' volumes were typically 2% too large with Pr or Nd and 1 to 2% too small with Dy to Tm, against 0.5% too large with Y, La or Lu."], "caution": "Some of these results are doubtful; see the notes after them.", "structure": {"cell": {"a": 7.667, "c": 3.776}, "sites": [["Ho", "3f", 0.4072, 0, 0], ["Pd", "1a", 0, 0, 0], ["Pd", "2d", "1/3", "2/3", 0.5], ["In", "3g", 0.7393, 0, 0.5]], "relaxed_in": "r²SCAN", "before_relaxation": {"source": "a calculated one from the Materials Project", "space_group": "P-62m", "cell": {"a": 7.674, "c": 3.785}, "sites": [["Ho", "3f", 0.4072, 0, 0], ["Pd", "1a", 0, 0, 0], ["Pd", "2d", "1/3", "2/3", 0.5], ["In", "3g", 0.7391, 0, 0.5]]}}, "values": {"formation_energy_eV_per_atom": -0.915, "energy_above_hull_meV_per_atom": 0, "band_gap_eV": 0.0, "states_at_fermi_level_per_eV_per_atom": 0.75, "unenhanced_sommerfeld_coefficient_mJ_per_K2_per_mol_of_atoms": 1.77, "density_g_per_cm3": 10.01, "volume_Å3_per_atom": 21.36, "magnetic_order_without_4f_moments": "none", "dimensions_of_bonding": 3, "is_polar": false, "nearest_neighbours_Å": {"Pd–In": 2.75, "Ho–Pd": 2.99}, "neighbours": {"Ho": "5 Pd (4 at 2.99 and 1 at 3.12 Å) and 6 In (2 at 3.17 and 4 at 3.33 Å)", "Pd1": "6 In at 2.75 Å and 3 Ho at 3.12 Å", "Pd2": "3 In at 2.88 Å and 6 Ho at 2.99 Å", "In": "4 Pd (2 at 2.75 and 2 at 2.88 Å) and 6 Ho (2 at 3.17 and 4 at 3.33 Å)"}, "shortest_distances_of_other_pairs_Å": {"In–In": 3.46, "Ho–Ho": 3.78, "Pd–Pd": 3.78}, "lowest_mixture_of_other_formulas": [{"formula": "Ho3Pd2In4", "space_group": "P-6", "share_of_atoms": 0.5, "formation_energy_eV_per_atom": -0.825, "structure_is_by_analogy": true}, {"formula": "Ho2Pd2In", "space_group": "P4/mbm", "share_of_atoms": 0.278, "formation_energy_eV_per_atom": -0.961, "structure_is_from": "the Materials Project"}, {"formula": "HoPd2In", "space_group": "P6_3/mmc", "share_of_atoms": 0.222, "formation_energy_eV_per_atom": -0.896, "structure_is_by_analogy": true}], "energy_above_that_mixture_meV_per_atom": -37}, "measured": ["The measured magnetic order is ferromagnetic, by neutron diffraction, at low temperature (quoted by Gupta and Suresh, arXiv:1408.3238, 2014). The calculation holds the 4f electrons of Ho in the core, and so leaves out their moments.", "The measured Curie temperature is 23 K, by magnetisation and heat capacity (Li et al., Applied Physics Letters, 2013). The calculation holds the 4f electrons of Ho in the core, and so leaves out their moments.", "A real order can be non-collinear, or repeat over a longer distance than any of the few arrangements that are calculated."], "notes_on_the_results": {"notes": ["The formation energy is relative to hcp Ho (taken without spin, though weak 5d moments would lower it by about 20 meV per atom), fcc Pd (ferromagnetic in r²SCAN, unlike the real metal; the moments lower it by about 10 meV per atom) and tetragonal In.", "Learned potentials relaxed some other structures of this formula and put them higher, and DFT didn't calculate them, so one may still be lower. The nearest is in space group Pnma, and is estimated to lie about 30 meV per atom higher.", "The relaxed crystal is itself among the listed phases, one from the Materials Project, and the Materials Project or the COD lists a sample in its space group.", "No lower state came from starting with parallel or opposed spins."]}, "run_times": {"relaxation_and_ground_state": ["Our DFT code, r²SCAN single point, 11 runs: from 8 s (9 atoms, 324 k-points, light settings) to 48 s (18 atoms, 5×5×5 k-mesh, spin-polarised, light settings) on 4 vCPUs (AMD EPYC), summing to 3.9 min.", "Our DFT code, r²SCAN single point, 3 runs (18 atoms, spin-polarised, light settings): from 20 s (5×5×5 k-mesh) to 29 s (162 k-points) on 16 vCPUs (AMD EPYC), summing to 77 s.", "Our DFT code, r²SCAN relaxation (9 atoms, 250 k-points, 8 steps): 38 s on 4 vCPUs (AMD EPYC).", "Our DFT code, r²SCAN relaxation (9 atoms, 637 k-points, 5 steps): 16 s on 16 vCPUs (AMD EPYC).", "Our DFT code, r²SCAN single point with band energies (9 atoms, 275 k-points, bands at 128 k-points): 18 s on 16 vCPUs (AMD EPYC).", "Together these used 48 vCPU-minutes."]}}